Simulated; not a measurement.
{"material": "amorphous Al₁O₀.₆N₀.₆ on Si", "family": "amorphous insulators on silicon, germanium and other cubic channels", "design": {"channel": "Si", "host": "Al", "guest": null, "share": 0.1, "nitrogen": 0.5}, "what": "one periodic stack of amorphous Al₁O₀.₆N₀.₆ and Si(001), with two interfaces", "formula": "Al71N49O49Si88", "method": "A stack is periodic, with two abrupt interfaces on Si(001), and has no native oxide, interlayer, hydrogen or fixed charge. The insulator has just enough extra anions to take the electrons of the faces' cut bonds. The insulator was melted and quenched between the faces by the learned potential PET-MAD, with every mass set to 25 u, under restraints that keep the channel whole, its back bonds free of anions, the anions apart and the film unpolarised. Then r²SCAN relaxed it for up to about eight steps at one k-point, with the channel's inner planes held, and lined up the two sides by the potentials at their atoms. The insulator's edges are medians over 6 cells of the glass alone, which PET-MAD quenched and r²SCAN relaxed. They are from PBE0 with 1/ε∞ of exact exchange, in one snapshot of PET-MAD's zero-point and 300 K vibrations. The channel's edges are HSE06's at r²SCAN's lattice, with the valence edge raised as spin–orbit coupling raises r²SCAN's. The code is our DFT code, but for the channel's lattice and spin–orbit shift and the glass's ε∞, which are VASP's.", "check_against_measurements": {"summary": "This method failed its check, against internal photoemission from one group on 12 channels and photoemission from seven groups on silicon. Between channels, a change in the insulator's conduction edge over the channel's valence edge was 0.68 eV off (root mean square), where 0.5 was allowed and predicting no change gives 0.70. A change of insulator was 0.69 eV off for electrons, against 0.64, and 0.87 for holes, against 0.92. Without silica, both were about twice as far off as predicting no change. Against internal photoemission, the conduction edges of insulators other than silica lay 0.5 eV too low on silicon, on average, and 0.5 eV too high on germanium. Barriers for holes were 0.7 eV too high on average, and Al₂O₃'s and HfO₂'s on silicon 0.9 to 2.3 eV too high. Nine of the alloy channels weren't compared, SiGe among them. The channel's gap, which the barrier for electrons subtracts, is unchecked, as are the density, the permittivity and the bonds.", "properties": {}}, "caveats": ["The potential feels no long-range field, and it sets where the ions near the interface end up, and so the interface's dipole. Melting eight pairs again in r²SCAN moved their mean barriers by up to 0.7 eV, and the standard errors leave that out.", "A stack has a gap if r²SCAN gives it over 0.3 eV at its one k-point. The others are averaged in, and the mean is unsound if they are the majority.", "By our own rule, a cell is partly crystallised if its cations' strongest Bragg peak is over half a perfect crystal's. Glassy ones have 0.15 to 0.4 of it, and some lie between.", "The hybrid's gaps of these glasses can miss those of real films by about 2 eV either way. Silica's is 9.9 eV against a measured 8.9 (Afanas'ev and Stesmans, 2000)."], "why_null": "On silicon, melts by this potential put the conduction edges of Al₂O₃, AlN and ZrO₂ 0.9 to 1.7 eV below those from internal photoemission, so such melts' barriers are left null where the cations are mostly Al or mostly Zr.", "against_photoemission": "This very pair wasn't compared. In the check's Al₂O₃ on Si, the insulator's conduction edge over the channel's valence edge is 1.37 eV below the median of 4 series of measurements (whose values span 0.6 eV), and the barrier for holes is 1.87 eV above the median of 6 series of measurements (whose values span 1.0 eV). In the check's AlN on Si, the insulator's conduction edge over the channel's valence edge is 1.70 eV below one group's measured value, and the barrier for holes is 0.53 eV below what follows from that group's gap of the insulator. Nitrogen moves the valence edge, and this design may miss by another amount.", "this_stack": {"electron_barrier_ev": null, "hole_barrier_ev": null, "r2scan_gap_at_one_k_point_ev": 0.452}, "mean_of_all_stacks": {"electron_barrier_ev": null, "hole_barrier_ev": null, "percent_with_a_gap": 70.0}, "partly_crystallised": false, "strongest_bragg_peak_of_the_cations": 0.209, "mean_atom_of_the_channel_faces": {"bonds_to_insulator_anions": 1.938, "bonds_to_insulator_cations": 0.438, "bonds_along_the_face": 0.0, "share_with_under_four_bonds": 0.0}, "largest_force_left_ev_angstrom": 0.145, "quench_ps": 13.8, "structure_from_learned_potential": {"lattice_angstrom": [[10.88, 0.0, 0.0], [0.0, 10.88, 0.0], [0.0, 0.0, 32.68]], "sites_fractional": [["Si", 0.9912, 0.9755, 0.4108], ["Si", 0.2597, 0.2975, 0.4197], ["Si", 0.9598, 0.4857, 0.4189], ["Si", 0.2741, 0.7707, 0.4141], ["Si", 0.4727, 0.9975, 0.4242], ["Si", 0.7627, 0.2557, 0.4241], ["Si", 0.4932, 0.4851, 0.4208], ["Si", 0.7732, 0.7823, 0.4169], ["Si", 0.1166, 0.3895, 0.3748], ["Si", 0.3653, 0.1335, 0.3791], ["Si", 0.131, 0.8697, 0.3703], ["Si", 0.3884, 0.6272, 0.375], ["Si", 0.6251, 0.366, 0.3777], ["Si", 0.8729, 0.1244, 0.3756], ["Si", 0.621, 0.8923, 0.3789], ["Si", 0.8615, 0.6266, 0.3743], ["Si", 0.0009, 0.2509, 0.3343], ["Si", 0.2525, 0.0052, 0.3332], ["Si", 0.9975, 0.7439, 0.3329], ["Si", 0.253, 0.5061, 0.3338], ["Si", 0.4975, 0.2474, 0.335], ["Si", 0.7487, 0.0029, 0.3336], ["Si", 0.508, 0.7564, 0.3344], ["Si", 0.7438, 0.4946, 0.3338], ["Si", 0.125, 0.125, 0.2913], ["Si", 0.375, 0.375, 0.2913], ["Si", 0.125, 0.625, 0.2913], ["Si", 0.375, 0.875, 0.2913], ["Si", 0.625, 0.125, 0.2913], ["Si", 0.875, 0.375, 0.2913], ["Si", 0.625, 0.625, 0.2913], ["Si", 0.875, 0.875, 0.2913], ["Si", 0.0, 0.0, 0.2497], ["Si", 0.25, 0.25, 0.2497], ["Si", 0.0, 0.5, 0.2497], ["Si", 0.25, 0.75, 0.2497], ["Si", 0.5, 0.0, 0.2497], ["Si", 0.75, 0.25, 0.2497], ["Si", 0.5, 0.5, 0.2497], ["Si", 0.75, 0.75, 0.2497], ["Si", 0.125, 0.375, 0.2081], ["Si", 0.375, 0.125, 0.2081], ["Si", 0.125, 0.875, 0.2081], ["Si", 0.375, 0.625, 0.2081], ["Si", 0.625, 0.375, 0.2081], ["Si", 0.875, 0.125, 0.2081], ["Si", 0.625, 0.875, 0.2081], ["Si", 0.875, 0.625, 0.2081], ["Si", 0.0, 0.25, 0.1665], ["Si", 0.25, 0.0, 0.1665], ["Si", 0.0, 0.75, 0.1665], ["Si", 0.25, 0.5, 0.1665], ["Si", 0.5, 0.25, 0.1665], ["Si", 0.75, 0.0, 0.1665], ["Si", 0.5, 0.75, 0.1665], ["Si", 0.75, 0.5, 0.1665], ["Si", 0.125, 0.125, 0.1248], ["Si", 0.375, 0.375, 0.1248], ["Si", 0.125, 0.625, 0.1248], ["Si", 0.375, 0.875, 0.1248], ["Si", 0.625, 0.125, 0.1248], ["Si", 0.875, 0.375, 0.1248], ["Si", 0.625, 0.625, 0.1248], ["Si", 0.875, 0.875, 0.1248], ["Si", 0.9939, 0.0069, 0.0807], ["Si", 0.2444, 0.2588, 0.0831], ["Si", 0.9966, 0.509, 0.0828], ["Si", 0.248, 0.7532, 0.0825], ["Si", 0.5023, 0.9979, 0.0863], ["Si", 0.7513, 0.2535, 0.082], ["Si", 0.4978, 0.5038, 0.0806], ["Si", 0.749, 0.7546, 0.0824], ["Si", 0.1253, 0.3934, 0.0401], ["Si", 0.3839, 0.1319, 0.0497], ["Si", 0.1293, 0.8873, 0.0418], ["Si", 0.3715, 0.6332, 0.0379], ["Si", 0.6364, 0.3874, 0.04], ["Si", 0.8671, 0.1317, 0.0354], ["Si", 0.6246, 0.8836, 0.0418], ["Si", 0.8892, 0.6516, 0.0403], ["Si", 0.9832, 0.2858, 0.9993], ["Si", 0.2782, 0.002, 0.0062], ["Si", 0.023, 0.7718, 0.9921], ["Si", 0.2169, 0.5467, 0.9941], ["Si", 0.5169, 0.2357, 0.006], ["Si", 0.7056, 0.0299, 0.9948], ["Si", 0.4772, 0.789, 0.9993], ["Si", 0.7726, 0.5231, 0.9995], ["Al", 0.5402, 0.2477, 0.6558], ["Al", 0.6064, 0.1929, 0.7301], ["O", 0.8085, 0.728, 0.6627], ["Al", 0.2255, 0.3312, 0.6178], ["Al", 0.077, 0.9991, 0.7311], ["Al", 0.5244, 0.6166, 0.5671], ["Al", 0.9638, 0.8534, 0.8021], ["Al", 0.3967, 0.8645, 0.9292], ["O", 0.3594, 0.1017, 0.8245], ["Al", 0.7934, 0.3432, 0.6714], ["Al", 0.3349, 0.1188, 0.8802], ["Al", 0.6171, 0.6644, 0.4886], ["Al", 0.1865, 0.5142, 0.8235], ["O", 0.4932, 0.7649, 0.5058], ["O", 0.3121, 0.2526, 0.9102], ["O", 0.227, 0.0756, 0.74], ["Al", 0.8178, 0.1987, 0.8683], ["N", 0.988, 0.2688, 0.5147], ["Al", 0.0777, 0.2643, 0.694], ["O", 0.0661, 0.3198, 0.6002], ["O", 0.0446, 0.751, 0.6146], ["N", 0.0298, 0.267, 0.9492], ["Al", 0.9424, 0.7284, 0.5715], ["Al", 0.151, 0.6013, 0.9219], ["Al", 0.1674, 0.1838, 0.9346], ["N", 0.1356, 0.9527, 0.6807], ["Al", 0.6508, 0.9236, 0.7681], ["N", 0.4972, 0.576, 0.7664], ["Al", 0.8464, 0.1035, 0.6819], ["Al", 0.7463, 0.5075, 0.572], ["N", 0.594, 0.1301, 0.9764], ["O", 0.3324, 0.4355, 0.8277], ["Al", 0.1351, 0.6262, 0.634], ["Al", 0.6392, 0.3473, 0.8864], ["O", 0.0582, 0.0436, 0.4483], ["Al", 0.007, 0.2969, 0.7917], ["Al", 0.0871, 0.4987, 0.7143], ["Al", 0.5332, 0.6923, 0.8081], ["Al", 0.2903, 0.0736, 0.6853], ["O", 0.4672, 0.7595, 0.586], ["N", 0.8236, 0.3721, 0.886], ["O", 0.8695, 0.3653, 0.4303], ["Al", 0.2585, 0.8346, 0.6875], ["N", 0.7994, 0.3808, 0.6171], ["N", 0.8832, 0.9827, 0.6455], ["N", 0.3827, 0.9316, 0.6671], ["Al", 0.5515, 0.1336, 0.4862], ["O", 0.2115, 0.0898, 0.9734], ["Al", 0.4457, 0.8779, 0.5463], ["Al", 0.4614, 0.3854, 0.7895], ["Al", 0.0883, 0.1576, 0.4815], ["Al", 0.3407, 0.6155, 0.747], ["O", 0.6655, 0.6218, 0.5391], ["O", 0.0425, 0.9073, 0.8433], ["Al", 0.7805, 0.7812, 0.8391], ["Al", 0.125, 0.6327, 0.492], ["N", 0.714, 0.3705, 0.5385], ["N", 0.3716, 0.8813, 0.4353], ["O", 0.0053, 0.5187, 0.9088], ["Al", 0.7103, 0.2728, 0.5857], ["Al", 0.3738, 0.3814, 0.9373], ["Al", 0.6451, 0.4939, 0.7437], ["O", 0.1774, 0.0824, 0.8909], ["O", 0.9142, 0.7004, 0.8155], ["Al", 0.9053, 0.7744, 0.4794], ["Al", 0.1084, 0.2223, 0.5561], ["O", 0.4328, 0.6544, 0.8503], ["N", 0.4502, 0.9905, 0.8925], ["O", 0.2235, 0.6352, 0.7885], ["O", 0.9648, 0.8552, 0.9544], ["O", 0.6146, 0.5433, 0.6062], ["N", 0.8041, 0.9156, 0.799], ["Al", 0.5426, 0.9728, 0.6775], ["Al", 0.0633, 0.0621, 0.8535], ["Al", 0.3263, 0.3866, 0.5264], ["Al", 0.3406, 0.8021, 0.4851], ["N", 0.7269, 0.9551, 0.947], ["Al", 0.87, 0.6023, 0.6856], ["N", 0.2848, 0.8663, 0.533], ["Al", 0.8811, 0.0061, 0.5874], ["N", 0.7214, 0.6107, 0.9588], ["Al", 0.7085, 0.3469, 0.8011], ["Al", 0.9554, 0.438, 0.6122], ["Al", 0.5641, 0.586, 0.9421], ["N", 0.4638, 0.2728, 0.5085], ["O", 0.477, 0.1362, 0.6953], ["Al", 0.4289, 0.9522, 0.8345], ["N", 0.5545, 0.2098, 0.6022], ["O", 0.4472, 0.4927, 0.5428], ["N", 0.2792, 0.2666, 0.5683], ["O", 0.0785, 0.8671, 0.764], ["O", 0.182, 0.6102, 0.8669], ["Al", 0.2911, 0.7283, 0.8623], ["N", 0.1862, 0.2836, 0.4652], ["O", 0.7964, 0.811, 0.8917], ["Al", 0.3469, 0.5541, 0.6624], ["O", 0.6705, 0.676, 0.8317], ["N", 0.0214, 0.7678, 0.5214], ["Al", 0.3349, 0.35, 0.7073], ["O", 0.1897, 0.4882, 0.518], ["O", 0.872, 0.4055, 0.9828], ["O", 0.2981, 0.8498, 0.8251], ["N", 0.6616, 0.1809, 0.8871], ["Al", 0.7655, 0.8567, 0.6362], ["N", 0.2681, 0.7096, 0.6519], ["N", 0.0135, 0.5237, 0.66], ["Al", 0.9283, 0.3895, 0.932], ["O", 0.4204, 0.3221, 0.9825], ["O", 0.9669, 0.6036, 0.7338], ["N", 0.5271, 0.7521, 0.9459], ["O", 0.8287, 0.8435, 0.5822], ["O", 0.9214, 0.0659, 0.7338], ["Al", 0.9174, 0.5662, 0.7836], ["N", 0.1117, 0.655, 0.9747], ["O", 0.2752, 0.7775, 0.911], ["O", 0.9184, 0.0739, 0.8849], ["N", 0.7149, 0.1983, 0.4704], ["O", 0.6643, 0.0879, 0.7663], ["N", 0.5767, 0.3941, 0.835], ["N", 0.1028, 0.1696, 0.8109], ["O", 0.9049, 0.5671, 0.5775], ["Al", 0.4604, 0.4935, 0.8593], ["O", 0.4889, 0.6491, 0.6651], ["O", 0.0461, 0.9738, 0.5857], ["Al", 0.5691, 0.4078, 0.5091], ["O", 0.3047, 0.7781, 0.7368], ["Al", 0.2542, 0.1689, 0.7852], ["N", 0.2618, 0.4978, 0.9463], ["N", 0.6197, 0.9388, 0.629], ["N", 0.2339, 0.701, 0.4587], ["Al", 0.0763, 0.3972, 0.4891], ["N", 0.9081, 0.8588, 0.4307], ["N", 0.01, 0.5361, 0.465], ["N", 0.701, 0.2042, 0.6833], ["N", 0.4669, 0.3992, 0.6711], ["Al", 0.1323, 0.919, 0.5397], ["N", 0.0213, 0.4614, 0.816], ["Al", 0.6211, 0.0513, 0.586], ["Al", 0.8776, 0.9391, 0.9177], ["N", 0.2638, 0.5092, 0.7118], ["N", 0.2346, 0.2435, 0.6713], ["O", 0.1313, 0.0812, 0.5268], ["N", 0.5133, 0.4541, 0.9121], ["N", 0.7487, 0.7324, 0.4658], ["Al", 0.0377, 0.9086, 0.6371], ["O", 0.2435, 0.4927, 0.6231], ["O", 0.5319, 0.8662, 0.8022], ["Al", 0.8134, 0.2421, 0.516], ["N", 0.5613, 0.5201, 0.4654], ["Al", 0.4248, 0.7836, 0.6373], ["O", 0.6192, 0.9016, 0.7176], ["Al", 0.935, 0.4783, 0.8629], ["Al", 0.2175, 0.7991, 0.7812], ["Al", 0.6009, 0.0686, 0.9217], ["O", 0.3746, 0.3922, 0.4275], ["Al", 0.824, 0.0843, 0.7812], ["N", 0.513, 0.0354, 0.5417], ["Al", 0.7038, 0.7798, 0.9396], ["N", 0.7308, 0.4967, 0.6939], ["N", 0.3776, 0.9016, 0.9831], ["Al", 0.5931, 0.5234, 0.6587], ["N", 0.5973, 0.3351, 0.7572], ["N", 0.8417, 0.2328, 0.8095], ["Al", 0.4365, 0.1902, 0.5583], ["N", 0.0584, 0.349, 0.74], ["N", 0.7804, 0.1236, 0.5657], ["O", 0.7744, 0.4897, 0.781], ["O", 0.9342, 0.2416, 0.6728], ["O", 0.3465, 0.2913, 0.7604]]}, "structure_after_r2scan": {"lattice_angstrom": [[10.88, 0.0, 0.0], [0.0, 10.88, 0.0], [0.0, 0.0, 32.68]], "sites_fractional": [["Si", 0.9919, 0.9647, 0.4112], ["Si", 0.2596, 0.2904, 0.4217], ["Si", 0.9558, 0.4819, 0.4197], ["Si", 0.2727, 0.7611, 0.4141], ["Si", 0.4717, 0.9876, 0.4245], ["Si", 0.7638, 0.2477, 0.4239], ["Si", 0.4937, 0.4754, 0.4209], ["Si", 0.7733, 0.7783, 0.4189], ["Si", 0.115, 0.3841, 0.3766], ["Si", 0.3645, 0.128, 0.3801], ["Si", 0.1314, 0.8625, 0.3695], ["Si", 0.3891, 0.6202, 0.3746], ["Si", 0.6259, 0.3601, 0.3767], ["Si", 0.8731, 0.1169, 0.3754], ["Si", 0.6209, 0.8864, 0.3793], ["Si", 0.8607, 0.6241, 0.3745], ["Si", 0.9993, 0.2483, 0.3348], ["Si", 0.2511, 0.0031, 0.3337], ["Si", 0.9955, 0.7409, 0.3326], ["Si", 0.25, 0.5017, 0.3346], ["Si", 0.4944, 0.2438, 0.3352], ["Si", 0.7459, 0.9993, 0.3337], ["Si", 0.5066, 0.7535, 0.3346], ["Si", 0.7432, 0.4931, 0.3339], ["Si", 0.125, 0.125, 0.2913], ["Si", 0.375, 0.375, 0.2913], ["Si", 0.125, 0.625, 0.2913], ["Si", 0.375, 0.875, 0.2913], ["Si", 0.625, 0.125, 0.2913], ["Si", 0.875, 0.375, 0.2913], ["Si", 0.625, 0.625, 0.2913], ["Si", 0.875, 0.875, 0.2913], ["Si", 0.0, 0.0, 0.2497], ["Si", 0.25, 0.25, 0.2497], ["Si", 0.0, 0.5, 0.2497], ["Si", 0.25, 0.75, 0.2497], ["Si", 0.5, 0.0, 0.2497], ["Si", 0.75, 0.25, 0.2497], ["Si", 0.5, 0.5, 0.2497], ["Si", 0.75, 0.75, 0.2497], ["Si", 0.125, 0.375, 0.2081], ["Si", 0.375, 0.125, 0.2081], ["Si", 0.125, 0.875, 0.2081], ["Si", 0.375, 0.625, 0.2081], ["Si", 0.625, 0.375, 0.2081], ["Si", 0.875, 0.125, 0.2081], ["Si", 0.625, 0.875, 0.2081], ["Si", 0.875, 0.625, 0.2081], ["Si", 0.0, 0.25, 0.1665], ["Si", 0.25, 0.0, 0.1665], ["Si", 0.0, 0.75, 0.1665], ["Si", 0.25, 0.5, 0.1665], ["Si", 0.5, 0.25, 0.1665], ["Si", 0.75, 0.0, 0.1665], ["Si", 0.5, 0.75, 0.1665], ["Si", 0.75, 0.5, 0.1665], ["Si", 0.125, 0.125, 0.1248], ["Si", 0.375, 0.375, 0.1248], ["Si", 0.125, 0.625, 0.1248], ["Si", 0.375, 0.875, 0.1248], ["Si", 0.625, 0.125, 0.1248], ["Si", 0.875, 0.375, 0.1248], ["Si", 0.625, 0.625, 0.1248], ["Si", 0.875, 0.875, 0.1248], ["Si", 0.9967, 0.0023, 0.0809], ["Si", 0.2473, 0.2544, 0.0833], ["Si", 0.9997, 0.5045, 0.0826], ["Si", 0.2496, 0.7498, 0.0824], ["Si", 0.5044, 0.9942, 0.0865], ["Si", 0.7528, 0.2501, 0.082], ["Si", 0.4999, 0.4997, 0.0809], ["Si", 0.752, 0.7497, 0.0827], ["Si", 0.1265, 0.3845, 0.0396], ["Si", 0.3829, 0.1238, 0.0495], ["Si", 0.1278, 0.8792, 0.0409], ["Si", 0.3718, 0.6244, 0.0377], ["Si", 0.634, 0.3791, 0.0397], ["Si", 0.867, 0.1226, 0.0355], ["Si", 0.6248, 0.874, 0.042], ["Si", 0.8875, 0.6421, 0.0399], ["Si", 0.9834, 0.2744, 0.9997], ["Si", 0.2781, 0.9924, 0.0063], ["Si", 0.0219, 0.7572, 0.9926], ["Si", 0.218, 0.5346, 0.9941], ["Si", 0.5171, 0.2243, 0.0062], ["Si", 0.7057, 0.0178, 0.9953], ["Si", 0.4766, 0.7795, 0.9997], ["Si", 0.7712, 0.5096, 0.0004], ["Al", 0.537, 0.222, 0.6554], ["Al", 0.6023, 0.1677, 0.73], ["O", 0.8063, 0.7063, 0.6634], ["Al", 0.223, 0.3058, 0.6165], ["Al", 0.0734, 0.9717, 0.7311], ["Al", 0.5167, 0.5906, 0.5659], ["Al", 0.9617, 0.8276, 0.8026], ["Al", 0.3941, 0.8496, 0.9297], ["O", 0.355, 0.0786, 0.8239], ["Al", 0.79, 0.3188, 0.6711], ["Al", 0.3319, 0.1004, 0.8801], ["Al", 0.6178, 0.6483, 0.4888], ["Al", 0.1834, 0.492, 0.8239], ["O", 0.4912, 0.7482, 0.5053], ["O", 0.309, 0.2366, 0.9091], ["O", 0.2223, 0.0505, 0.7396], ["Al", 0.8152, 0.1789, 0.8688], ["N", 0.985, 0.2564, 0.5141], ["Al", 0.0743, 0.2383, 0.6935], ["O", 0.0616, 0.2967, 0.5998], ["O", 0.0415, 0.7264, 0.6146], ["N", 0.0265, 0.2529, 0.949], ["Al", 0.9402, 0.7064, 0.5709], ["Al", 0.1468, 0.5835, 0.9222], ["Al", 0.1636, 0.169, 0.9341], ["N", 0.1313, 0.9268, 0.6806], ["Al", 0.6481, 0.899, 0.7682], ["N", 0.4928, 0.55, 0.7661], ["Al", 0.8425, 0.0795, 0.6816], ["Al", 0.7407, 0.4858, 0.5717], ["N", 0.5949, 0.118, 0.9768], ["O", 0.3292, 0.4126, 0.8279], ["Al", 0.1307, 0.6003, 0.6336], ["Al", 0.6365, 0.3291, 0.8868], ["O", 0.0675, 0.0473, 0.4431], ["Al", 0.0029, 0.2729, 0.7913], ["Al", 0.0829, 0.4739, 0.7141], ["Al", 0.529, 0.6684, 0.8073], ["Al", 0.2854, 0.0467, 0.6849], ["O", 0.4611, 0.7335, 0.5858], ["N", 0.8211, 0.354, 0.8855], ["O", 0.8675, 0.36, 0.431], ["Al", 0.2537, 0.8087, 0.6873], ["N", 0.7947, 0.3579, 0.617], ["N", 0.8805, 0.9595, 0.6453], ["N", 0.3781, 0.905, 0.6667], ["Al", 0.5524, 0.1153, 0.4852], ["O", 0.2116, 0.078, 0.9728], ["Al", 0.4439, 0.8564, 0.5466], ["Al", 0.4577, 0.361, 0.7898], ["Al", 0.0892, 0.1495, 0.4807], ["Al", 0.3366, 0.5892, 0.7465], ["O", 0.6604, 0.6007, 0.5394], ["O", 0.0411, 0.884, 0.8432], ["Al", 0.7765, 0.7586, 0.8395], ["Al", 0.1297, 0.6217, 0.4941], ["N", 0.7087, 0.3493, 0.5387], ["N", 0.3699, 0.8708, 0.4348], ["O", 0.0009, 0.5031, 0.9085], ["Al", 0.7062, 0.2502, 0.5851], ["Al", 0.3708, 0.3646, 0.9371], ["Al", 0.6405, 0.4686, 0.7434], ["O", 0.1742, 0.0658, 0.8906], ["O", 0.9116, 0.6746, 0.8162], ["Al", 0.9136, 0.7374, 0.4777], ["Al", 0.1025, 0.2018, 0.5554], ["O", 0.4309, 0.6314, 0.8498], ["N", 0.4481, 0.9732, 0.8919], ["O", 0.2193, 0.6101, 0.7878], ["O", 0.9627, 0.837, 0.954], ["O", 0.6073, 0.5175, 0.6055], ["N", 0.8019, 0.8904, 0.7987], ["Al", 0.5383, 0.9456, 0.6771], ["Al", 0.0607, 0.0391, 0.8536], ["Al", 0.3169, 0.3595, 0.5213], ["Al", 0.3399, 0.7902, 0.4846], ["N", 0.7255, 0.9392, 0.9476], ["Al", 0.8655, 0.5778, 0.685], ["N", 0.2828, 0.8494, 0.5331], ["Al", 0.8783, 0.9839, 0.5869], ["N", 0.7172, 0.5938, 0.9591], ["Al", 0.7034, 0.3218, 0.8014], ["Al", 0.9505, 0.4147, 0.6117], ["Al", 0.5579, 0.5695, 0.9436], ["N", 0.4613, 0.2505, 0.5073], ["O", 0.4741, 0.11, 0.6952], ["Al", 0.426, 0.931, 0.8349], ["N", 0.5512, 0.1867, 0.6016], ["O", 0.4391, 0.4684, 0.5409], ["N", 0.2738, 0.2416, 0.5667], ["O", 0.0754, 0.8402, 0.764], ["O", 0.1798, 0.5909, 0.8669], ["Al", 0.2907, 0.7071, 0.8628], ["N", 0.1935, 0.2809, 0.4699], ["O", 0.7905, 0.7921, 0.8918], ["Al", 0.3427, 0.5273, 0.6621], ["O", 0.6688, 0.6534, 0.8289], ["N", 0.0234, 0.7487, 0.5222], ["Al", 0.3313, 0.3231, 0.7069], ["O", 0.1834, 0.4773, 0.5195], ["O", 0.8711, 0.393, 0.9832], ["O", 0.2968, 0.8258, 0.8245], ["N", 0.6595, 0.163, 0.8873], ["Al", 0.7627, 0.8336, 0.6358], ["N", 0.263, 0.6824, 0.6522], ["N", 0.0088, 0.4988, 0.6599], ["Al", 0.9236, 0.3741, 0.932], ["O", 0.4183, 0.3055, 0.9818], ["O", 0.9621, 0.5787, 0.7335], ["N", 0.5244, 0.7378, 0.9466], ["O", 0.827, 0.821, 0.5824], ["O", 0.9189, 0.0406, 0.7338], ["Al", 0.9136, 0.5411, 0.7834], ["N", 0.112, 0.6412, 0.9747], ["O", 0.2748, 0.7622, 0.9105], ["O", 0.9153, 0.0527, 0.8845], ["N", 0.714, 0.185, 0.4693], ["O", 0.6624, 0.0626, 0.766], ["N", 0.5721, 0.3706, 0.8351], ["N", 0.0976, 0.1447, 0.8101], ["O", 0.9008, 0.5447, 0.5774], ["Al", 0.4576, 0.4708, 0.8596], ["O", 0.4833, 0.6225, 0.6648], ["O", 0.0437, 0.9519, 0.5858], ["Al", 0.5643, 0.3874, 0.5084], ["O", 0.3015, 0.7524, 0.7364], ["Al", 0.2493, 0.1442, 0.7849], ["N", 0.2616, 0.4836, 0.9461], ["N", 0.6179, 0.9174, 0.6288], ["N", 0.2315, 0.69, 0.4582], ["Al", 0.0679, 0.3912, 0.4907], ["N", 0.9111, 0.8494, 0.4334], ["N", 0.0006, 0.5369, 0.4669], ["N", 0.6975, 0.1804, 0.6834], ["N", 0.4631, 0.3732, 0.671], ["Al", 0.1281, 0.8995, 0.5388], ["N", 0.0187, 0.4375, 0.8159], ["Al", 0.6186, 0.0289, 0.5853], ["Al", 0.8737, 0.9195, 0.9181], ["N", 0.2596, 0.4823, 0.7114], ["N", 0.2308, 0.2169, 0.6705], ["O", 0.1187, 0.0615, 0.5253], ["N", 0.513, 0.4366, 0.9123], ["N", 0.7499, 0.7174, 0.4664], ["Al", 0.0342, 0.8844, 0.6365], ["O", 0.2387, 0.467, 0.6231], ["O", 0.5286, 0.844, 0.8024], ["Al", 0.8107, 0.2253, 0.5152], ["N", 0.5624, 0.5035, 0.4657], ["Al", 0.4174, 0.7555, 0.637], ["O", 0.6129, 0.8755, 0.718], ["Al", 0.9323, 0.4606, 0.8627], ["Al", 0.2156, 0.7741, 0.7811], ["Al", 0.5993, 0.0526, 0.9227], ["O", 0.3738, 0.3859, 0.4277], ["Al", 0.8217, 0.0594, 0.7814], ["N", 0.5115, 0.0142, 0.5412], ["Al", 0.7, 0.7634, 0.9411], ["N", 0.7256, 0.4719, 0.6933], ["N", 0.3771, 0.8913, 0.9833], ["Al", 0.5877, 0.4975, 0.6579], ["N", 0.5933, 0.3101, 0.7573], ["N", 0.8375, 0.2088, 0.8094], ["Al", 0.4333, 0.1682, 0.5569], ["N", 0.0543, 0.3243, 0.7393], ["N", 0.7781, 0.1022, 0.5653], ["O", 0.7711, 0.464, 0.7805], ["O", 0.9304, 0.2168, 0.6728], ["O", 0.3428, 0.2663, 0.7604]]}, "definitions": "The barrier for holes is the channel's valence edge less the insulator's, and that for electrons is the insulator's conduction edge less the channel's. By our own rule, the glass's valence edge passes over one filled level for every 20 anions, which in oxides usually puts it 0.2 to 0.7 eV under the highest, and with nitrogen can put it further. Its conduction edge passes over up to as many empty levels that are spread over fewer than ten atoms.", "run_times": ["r²SCAN and HSE06 on the channel's crystal in our DFT code (8 atoms): 26 s on 16 vCPUs (Intel Xeon).", "melt, quench and vibrations of the glass with PET-MAD, 6 runs (132 atoms): 2,852 to 2,933 s each on 4 vCPUs (AMD EPYC).", "r²SCAN relaxation of the glass in our DFT code, 6 runs (132 atoms): 133 to 817 s each on 16 vCPUs (AMD EPYC, Intel Xeon).", "levels of the glass in our DFT code, once with HSE06 and twice with dielectric-dependent PBE0, 6 runs (132 atoms): 118 to 254 s each on 16 vCPUs (AMD EPYC, Intel Xeon).", "melt and quench of the insulator on the channel with PET-MAD, 10 runs (257 atoms): 627 to 2,092 s each on 16 vCPUs (AMD EPYC, Intel Xeon).", "r²SCAN relaxation of the stack in our DFT code, 10 runs (257 atoms): 96 to 181 s each on 16 vCPUs (AMD EPYC, Intel Xeon)."]}